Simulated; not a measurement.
{"formula": "Pb2SiS4", "space_group": "P2_1/c", "property": "refractive index and optical absorption", "method": {"name": "r²SCAN with spin–orbit coupling, by independent particles, with the shift that would give HSE06's gap without the coupling, and without excitons, local fields or phonons", "program": "dft", "known_error": "In our tests it missed 15 measured gaps of compounds of Tl, Pb or Bi by 0.4 eV on average, mostly too low, and eight refractive indices were 4% too high."}, "notes": ["Each transition is smeared by 0.1 eV, which limits how well an onset is placed.", "The remaining notes are on the crystal's structure and ground state.", "The gap in r²SCAN is typically 20 to 30% too narrow, by our tests.", "With spin–orbit coupling a gap in r²SCAN is usually too narrow, so it needn't be nearer the real one than the gap without."], "caution": "The crystal's structure or ground state is in some doubt; see the notes after the results.", "structure": {"cell": {"a": 6.637, "b": 6.823, "c": 16.862, "beta": 108.56}, "sites": [["Pb", "4e", 0.2436, 0.2949, 0.0215], ["Pb", "4e", 0.2641, 0.1739, 0.7897], ["Si", "4e", 0.2103, 0.7419, 0.3977], ["S", "4e", -0.0056, 0.489, 0.1396], ["S", "4e", -0.0153, 0.5099, 0.6243], ["S", "4e", 0.3807, 0.7221, 0.0273], ["S", "4e", 0.42, 0.7161, 0.3251]], "relaxed_in": "r²SCAN", "starting_structure": "a measured one from the Crystallography Open Database"}, "values": {"refractive_index_at_long_wavelengths": 2.69, "electronic_permittivity": 7.26, "refractive_index_at_589_nm": 2.99, "refractive_index_at_589_nm_by_polarisation": {"at 9° from a": 2.91, "along b": 2.95, "nearly perpendicular to the ab plane": 3.1}, "birefringence_at_long_wavelengths": 0.126, "birefringence_at_589_nm": 0.196, "abbe_number": null, "onset_of_direct_absorption_at_1_per_μm_eV": 2.61, "onset_above_band_gap_eV": 0.1, "onset_of_direct_absorption_at_10_per_μm_eV": 2.92, "direct_absorption_at_589_nm_per_μm": 0, "efficiency_of_an_ideal_solar_cell_0.5_μm_thick_by_direct_absorption_percent": 10.3}, "ground_state": {"method": "r²SCAN", "program": "dft", "energy_above_hull_meV_per_atom": 5, "magnetic_order": "none"}, "notes_on_the_results": {"notes": ["Every transition is moved up by 0.45 eV, which without the coupling would make the least direct gap 3.00 eV, as in HSE06. The coupling narrows r²SCAN's least direct gap by 0.45 eV, to 2.10 eV, which the shift makes 2.54 eV. It narrows r²SCAN's band gap by 0.46 eV, and the same change turns the 2.97 eV in HSE06 into 2.51 eV.", "The polarisations' onsets lie close together: their spread, from where one reaches 1 per μm to where all do, is 0.05 eV.", "Up to 10 eV, the mean ε₂, smoothed by 0.1 eV, has a peak of 9.6 at 3.9 eV.", "The mean index rises by 0.3598 from 656 to 486 nm, for an Abbe number of 5.5, which doesn't count, since the crystal absorbs at or near those wavelengths.", "Sunlight (AM1.5G) offers 6.1 mA/cm² above the band gap of 2.51 eV, of which a film 500 nm thick on a mirror, with no reflection at its front, absorbs 5.1. With only the radiative loss of a perfect absorber with that gap, a film's efficiency would be 10.3%.", "Without the coupling, by the same functional and shift, absorption would reach 1 per μm at 3.21 eV, which is 0.24 eV above its band gap of 2.97 eV; the spread between polarisations would be 0.08 eV; the index at 589 nm would be 2.83; the Abbe number would be 9.8; a film's efficiency would be 2.9%.", "The remaining notes are on the crystal's structure and ground state.", "Its volume ends 6% larger than in the measured structure from which it began, which is beyond the usual error.", "The crystal lies 5 meV per atom above another structure of this formula, one built by analogy with a form of Pb₂SiSe₄, in space group P2_1/c too but with its atoms arranged differently."]}, "run_times": {"this_property": ["r²SCAN single point (28 atoms, 18 k-points): 20 s on 4 vCPUs (AMD EPYC).", "r²SCAN single point (28 atoms, 60 k-points): 13 s on 16 vCPUs (AMD EPYC).", "HSE06 single point with band energies (28 atoms, 18 k-points, bands at 7 k-points): 56 s on 32 vCPUs (AMD EPYC).", "r²SCAN+SOC single point with band energies (28 atoms, 18 k-points, with a search for the band edges over many further k-points): 38 s on 16 vCPUs (AMD EPYC).", "r²SCAN+SOC single point with independent-particle optics (28 atoms, 24 k-points, 192-point k-mesh for the optics, 262 empty bands): 58 min on 32 vCPUs (AMD EPYC).", "r²SCAN single point with independent-particle optics, 2 runs (28 atoms, 131 empty bands): 3.6 min (24 k-points, 192-point k-mesh for the optics) and 6.7 min (30 k-points, k·p interpolation between the k-points) on 16 vCPUs (AMD EPYC).", "Together these used 34 vCPU-hours."]}}